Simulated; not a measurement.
{"formula": "Mg2Au3In", "space_group": "P4/mmm", "property": "Bader charges", "method": {"name": "r²SCAN, with Bader's analysis of the density", "program": "our DFT code", "known_error": "In our tests on over 100 crystals, our DFT code's and VASP's mean charges of an element differed by 0.01 e in the median, and by about 0.3 e at most, in perchlorates, where our DFT code's match a calculation with all the electrons."}, "notes": ["Sites are numbered by element in the order of the structure's list, and are given only where an element's atoms differ by 0.05 e or more.", "A Bader charge is not an oxidation state: in a salt it's usually smaller, and in an alloy it also counts how the atoms share the space.", "Our own script averages the atoms' charges, and gives any maximum of the density on a bond between two like atoms of a non-metal or metalloid to those atoms.", "Electrons between the atoms, as in an electride, count as an atom's unless the density has a maximum there.", "The values leave out spin–orbit coupling."], "values": {"mean_charges_e": {"Mg": 1.63, "Au": -1.29, "In": 0.6}, "charges_of_unlike_sites_e": {"Au1": -1.58, "Au2": -1.14}, "mean_basin_volumes_Å3": {"Mg": 5.6, "Au": 27.0, "In": 18.3}}, "structure": {"cell": {"a": 3.347, "c": 9.86}, "sites": [["Mg", "2g", 0, 0, 0.16], ["Au", "1c", 0.5, 0.5, 0], ["Au", "2h", 0.5, 0.5, 0.3138], ["In", "1b", 0, 0, 0.5]], "relaxed_in": "r²SCAN", "starting_structure": "a calculated one from the Alexandria database"}, "ground_state": {"method": "r²SCAN", "program": "our DFT code", "energy_above_hull_meV_per_atom": 38, "magnetic_order": "none"}, "run_times": {"this_property": ["Our DFT code, r²SCAN single point with Bader charges (6 atoms, 768 k-points): 12 s on 4 vCPUs (AMD EPYC)."]}}